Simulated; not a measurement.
{"formula": "Tm2Ti2O7", "space_group": "Fd-3m", "property": "point defect", "of": {"defect": "interstitial O"}, "method": {"name": "HSE06 supercell at one k-point, with the atoms held where r²SCAN left them after a search in PBEsol, and corrected for its size", "program": "VASP 6.6.1, with our DFT code for the band gap and the permittivities, and pydefect 0.10.1 for the correction"}, "notes": ["Only its likeliest places were calculated, so a lower one may have been missed. Only the nearest neighbours are listed, so longer bonds may be left out.", "In such a compound of Ti, HSE06's gap may be too wide as well as too narrow, and the levels' depths err with it.", "The remaining notes are on the crystal's structure and ground state.", "A real form can lie above another if it is made at high pressure or temperature. DFT can also misrank two forms, as r²SCAN puts rutile above anatase, and hcp Co above bcc.", "Tm is calculated as trivalent, with its 4f electrons held in the core, so their moment and levels are left out. Its PAW file is pslibrary's, regenerated with an added f projector that was set by agreement with VASP.", "Tm's empty 4f level may really lie below the conduction band, and narrow the gap.", "The gap in r²SCAN is usually too narrow, unless a real 4f level lies inside it."], "caution": "Some of these results are doubtful; see the notes after them.", "values": {"host_band_gap_eV": 4.41, "stable_charges": [0, -2], "further_charges_may_be_stable": true, "transition_levels": [{"charges": "0/-2", "above_valence_band_eV": 1.32, "below_conduction_band_eV": 3.09}]}, "structure": {"origin_choice": 2, "cell": {"a": 9.996}, "sites": [["Tm", "16c", 0, 0, 0], ["Ti", "16d", 0.5, 0.5, 0.5], ["O", "8a", 0.125, 0.125, 0.125], ["O", "48f", 0.4176, 0.125, 0.125]], "relaxed_in": "r²SCAN", "starting_structure": "a calculated one from the Materials Project"}, "ground_state": {"method": "r²SCAN", "program": "our DFT code", "energy_above_hull_meV_per_atom": 16, "magnetic_order_without_4f_moments": "none"}, "notes_on_the_results": {"notes": ["Charges from 0 to −2 were calculated, in a supercell of 88 atoms whose images lie 10.0 Å apart. There, at one mean-value k-point, away from Γ, VASP relaxed nine defect structures with PBEsol, and then, with r²SCAN, the best at each charge that the defect held. A relaxation stops, often at its first step in the second functional, once it is predicted to gain under 4 meV more in the first or 8 meV in the second, and that gain is counted. One that runs out of steps may have up to 50 meV left. The size correction (after Kumagai and Oba) uses a static permittivity of over 200.", "VASP then ran HSE06 on four of the defect's structures and on the perfect cell, with the atoms held. Those are the states that were stable in r²SCAN or might become so, and the hybrid hasn't tested any other charge. The valence-band top is the perfect cell's highest level, moved by r²SCAN's step from its k-point to the true top, and the gap of 4.4 eV is HSE06's by our DFT code. The 4f electrons of Tm are held in the core, so any band edge, level or trapping that they would bring is left out.", "As the Fermi level rises through the gap, the defect's charge goes from 0 to −2. (0/−2) lies 1.32 eV above the valence-band top and 3.09 eV below the conduction-band bottom. It takes more than one electron at once (negative U), and there the charge −1 lies 0.62 eV higher. No positive state was found to be stable in the gap.", "Counting from the valence-band top, the study from r²SCAN's energies, in the same gap, has (0/−2) at 1.05 eV.", "At a charge of −2, it has 4 Ti at 1.98 Å and 6 O at 2.33 Å. At a charge of 0, it has 1 O at 1.47 Å.", "At a charge of 0, HSE06 leaves a force of 0.7 eV/Å, net of any in the perfect cell, on an atom, so that state might gain up to some tenths of an eV by relaxing.", "No run was made at a positive charge, since the search stops where PBEsol shows no level of the defect's own for more holes, so such a state isn't ruled out.", "The remaining notes are on the crystal's structure and ground state.", "The crystal lies 16 meV per atom above another structure of this formula, one from the Materials Project in space group P2_1."], "on_the_method": {"known_error": "This sort of defect wasn't checked systematically, but donors' levels deeper than 0.1 eV were 0.3 eV from measured ones on average, and anion vacancies' 0.5 eV."}}, "run_times": {"this_property": ["Our DFT code, r²SCAN single point (22 atoms, 4×4×4 k-mesh): 8 s on 4 vCPUs (AMD EPYC).", "Our DFT code, HSE06 single point with band energies (22 atoms, 3×3×3 k-mesh, bands at 1 k-point): 32 s on 16 vCPUs (AMD EPYC).", "Our DFT code, r²SCAN single point with band energies (22 atoms, 4×4×4 k-mesh, bands at 4 k-points): 5 s on 4 vCPUs (AMD EPYC).", "Our DFT code, r²SCAN DFPT Γ-point phonons, permittivity and Born charges with their ground state (22 atoms, 4×4×4 k-mesh, 6×6×6 k-mesh for the field's response in a reduced basis): 6.0 min on 16 vCPUs (AMD EPYC).", "pydefect, finite-size charge corrections, 16 runs: 2 to 6 s each on 4 vCPUs, summing to 46 s.", "Its runs, timed or not, include those on the perfect crystal, and the semilocal search for the defect's structures."]}}